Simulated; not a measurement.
{"formula": "Cs4In2S5", "space_group": "P-1", "property": "band gap", "method": {"name": "HSE06, without phonons or spin–orbit coupling, but for the values that name the coupling", "program": "dft", "known_error": "In our tests on 150 semiconductors to which it gave 1 to 4 eV, HSE06 missed the measured gap by 0.3 eV on average, and was up to about 1 eV too narrow in ionic ones."}, "values": {"band_gap_eV": 3.28, "gap_type": "direct", "valence_top_at": "Γ", "conduction_bottom_at": "Γ", "least_direct_gap_eV": 3.28, "band_gap_with_spin_orbit_eV": 3.28}, "structure": {"cell": {"a": 7.738, "b": 9.718, "c": 11.177, "alpha": 73.41, "beta": 69.43, "gamma": 84.21}, "sites": [["Cs", "2i", 0.0076, 0.2885, 0.4084], ["Cs", "2i", 0.0413, 0.6863, 0.0468], ["Cs", "2i", 0.2649, 0.9734, 0.1618], ["Cs", "2i", 0.3681, 0.3239, 0.5957], ["In", "2i", 0.3827, 0.9106, 0.6675], ["In", "2i", 0.4664, 0.497, 0.1587], ["S", "2i", 0.2278, 0.0172, 0.8455], ["S", "2i", 0.2422, 0.608, 0.3149], ["S", "2i", 0.2904, 0.0099, 0.4629], ["S", "2i", 0.3204, 0.6453, 0.7295], ["S", "2i", 0.3348, 0.3494, 0.0603]], "relaxed_in": "r²SCAN+rVV10", "starting_structure": "a calculated one from the Materials Project"}, "ground_state": {"method": "r²SCAN+rVV10", "program": "dft", "energy_above_hull_meV_per_atom": 0, "band_gap_eV": 2.68, "magnetic_order": "none"}, "notes_on_the_results": {"notes": ["Spin–orbit coupling doesn't change the gap in r²SCAN on this structure, and so is taken not to change HSE06's."]}, "run_times": {"this_property": ["HSE06 single point with band energies (22 atoms, 12 k-points, bands at 4 k-points): 38 s on 32 vCPUs (AMD EPYC).", "r²SCAN single point (22 atoms, 12 k-points): 14 s on 4 vCPUs (AMD EPYC).", "r²SCAN single point (22 atoms, 60 k-points): 18 s on 16 vCPUs (AMD EPYC).", "r²SCAN single point with band energies, 2 runs (22 atoms, 12 k-points): 9 s (bands at 7 k-points) and 26 s (bands at 85 k-points) on 16 vCPUs (AMD EPYC).", "r²SCAN+SOC single point with band energies (22 atoms, 12 k-points, with a search for the band edges over many further k-points): 44 s on 16 vCPUs (AMD EPYC).", "Together these used 47 vCPU-minutes.", "Of these, the runs added for a study of the band edges with spin–orbit coupling (methods run: r²SCAN, r²SCAN+SOC) used 27 vCPU-minutes.", "A calculation may also rest on runs that weren't added for it."]}}